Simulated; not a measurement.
{"formula": "Ca2NiRh3Si4", "space_group": "P-4m2", "property": "orbital make-up of the electronic states", "method": {"name": "r²SCAN, with Löwdin's projections of the states", "program": "our DFT code", "known_error": "In our tests on 61 crystals, our DFT code and VASP agreed within 0.05 eV on a centre and 1 point on a share nine times in ten, but another choice of orbitals often changes a share by 10 to 60% of itself, and typically moves a centre by 0.1 eV, or by 0.3 for an early metal's d and 0.7 for a metal's p."}, "notes": ["Our DFT code projects the states on free atoms' orbitals, made orthogonal by Löwdin's method, and our own script averages over energy, so counts and shares are approximate.", "A shell's centre is the mean energy of the middle 80% of its filled states, over all its element's atoms, and its marks are the means around their 10% and 90% points. Its count includes its share of the bonds, so a formally empty shell has one too.", "Energies are from the Fermi level, and states are counted down to −12 eV, or −17 for Si 3p. A shell may have gaps between its marks, so its centre is a mean and needn't be a level. Weight in a distant band can pull a mark far out, and the centre too.", "Densities of states are of both spins, and are converged to about 5%, except beside narrow peaks and in dips. Those at the Fermi level are averaged over about 0.1 eV, so beside a steep edge they take in its tail.", "The rest of the states lies in shells that aren't named, such as most elements' outer s, or in no orbital, as between the atoms. Most metals' empty p shells aren't projected on, so their neighbours' counts and shares take in part of that weight.", "The empty d shell of Ca is projected on for the shares, and not for the counts.", "The d shell of Ca is wide enough to take in part of the neighbours' states, so its weight at the Fermi level can be too high."], "caution": "The crystal's structure or ground state is in some doubt; see the notes after the results.", "values": {"filled_shells": {"Ni 3d": {"electrons_per_atom": 8.9, "centre_eV": -2.39, "lower_mark_eV": -3.9, "upper_mark_eV": -1.4}, "Rh 4d": {"electrons_per_atom": 8.5, "centre_eV": -3.33, "lower_mark_eV": -5.5, "upper_mark_eV": -1.5}, "Si 3p": {"electrons_per_atom": 3.0, "centre_eV": -3.74, "lower_mark_eV": -6.4, "upper_mark_eV": -0.7}}, "states_at_the_fermi_level_per_eV_per_atom": 0.59, "mean_states_per_eV_per_atom_in_ranges_from_the_fermi_level": {"−1.5 to 0 eV": 0.45, "−0.3 to 0 eV": 0.52, "0 to 0.3 eV": 0.6, "0 to 1.5 eV": 0.45}, "shares_at_the_fermi_level_percent": {"Si 3p": 34, "Rh 4d": 30, "Ca 3d": 15, "Ni 3d": 10, "the rest": 11}, "states_at_the_fermi_level_per_eV_per_atom_of_its_element": {"Ca 3d": 0.43, "Ni 3d": 0.61, "Rh 4d": 0.58, "Si 3p": 0.5}}, "structure": {"cell": {"a": 4.047, "c": 9.95}, "sites": [["Ca", "2g", 0, 0.5, 0.2491], ["Ni", "1a", 0, 0, 0], ["Rh", "1b", 0.5, 0.5, 0], ["Rh", "2g", 0, 0.5, 0.6303], ["Si", "1c", 0.5, 0.5, 0.5], ["Si", "1d", 0, 0, 0.5], ["Si", "2g", 0, 0.5, 0.8767]], "relaxed_in": "r²SCAN", "starting_structure": "a calculated one from the Alexandria database"}, "ground_state": {"method": "r²SCAN", "program": "our DFT code", "energy_above_hull_meV_per_atom": 108, "magnetic_order": "antiferromagnetic", "kind_of_order_is_decided_in_this_method": false}, "notes_on_the_results": {"notes": ["Within 1.5 eV of the Fermi level the density of states, per eV and atom and averaged over about 0.1 eV, is highest (0.61) at +0.20 eV. Within 1.5 eV of the Fermi level it is lowest (0.30) at the upper end of that range.", "The remaining notes are on the crystal's structure and ground state.", "The magnetic order is undecided, since the lowest states are too close to rank with confidence. DFT often gives a metal weak moments that the real one lacks, so this one's may not be real."]}, "run_times": {"this_property": ["Our DFT code, r²SCAN single point with density of states, 2 runs (20 atoms, 243 k-points, 1,024-point k-mesh for the density of states, spin-polarised): 1.7 to 1.8 min each on 16 vCPUs (AMD EPYC).", "Of these, the runs added for the analysis of the shells (methods run: r²SCAN) used 28 vCPU-minutes.", "Of these, the runs added for the analysis of the Fermi level (methods run: r²SCAN) used 27 vCPU-minutes.", "A calculation may also rest on runs that weren't added for it."]}}